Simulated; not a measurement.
{"formula": "LiSc3Br8", "space_group": "R-3m", "property": "barrier to an atom's migration", "of": {"atom": "Li", "mechanism": "interstitial", "path": "the easiest that leads in all three directions"}, "method": {"name": "r²SCAN+rVV10 in a supercell, on paths from nudged elastic bands in the learned potential PET-OMat", "program": "The DFT code, with UPET 0.3.1 and ASE 3.30 for the paths", "known_error": ""}, "notes": ["The barrier is the least energy, above the lowest form of one isolated interstitial, at which the hops that were found join into one network in three directions. The energy to make the interstitial, its binding to other defects, and zero-point motion are left out.", "The potential's own figures and the hops' lengths come from structures that the learned potential PET-OMat relaxed and DFT didn't. The potential was trained on PBE.", "The search follows a limited number of forms and hops, and can miss a lower path.", "Fixed settings of the search for hops, unless a run says otherwise: BFGS relaxes the defect's forms to 0.015 eV/Å or for 150 steps, whichever comes first. Each hop is first relaxed halfway along, in up to 5 of the roomiest ways past the atoms in between. Only hops that may bear on a barrier, and a few more, get a band, by one of those ways. Another way gets one only if its middle lies below that band's top, so a lower way can be missed. A band starts with 5 to 9 images between its ends, and has springs of 1 eV/Å² and the improved tangent. FIRE moves it to 0.3 eV/Å or for 25 steps, and then, with its top image climbing and looser limits for the others, to 0.04 eV/Å or for 80 steps. A band that passes a resting place is split there. A top image that hasn't settled is then moved on its own, by BFGS. A hop is given up if its ends relax to other places, if over 0.12 eV/Å is left on its top image, or if an atom jumps over 2.2 Å between images. In a larger cell BFGS relaxes each form and saddle to 0.01 eV/Å or for 110 steps, with a saddle kept from moving along its unstable mode, or along its band if none is found. It counts as lost there if its fastest atom's distance to one of its 4 nearest neighbours changes by over 0.3 Å. Any band still running 120 minutes into the search is stopped, and so is any relaxation at 180 minutes.", "Fixed settings of the denser bands in PET-OMat: up to 12 hops that still have no saddle, and may decide the easiest path or the barrier that was asked for, get such bands from two starts, and keep the lower. Those have 7 to 35 images between their ends, whatever number the run has set, and springs of 5 eV/Å². FIRE moves them whole for up to 250 steps, and only then do their top images climb, by BFGS. They are given up 220 minutes into the search, and in this potential the search's other two limits on time are 180 minutes longer than usual.", "Fixed settings of DFT's correction of a hop: it takes up to 10 quasi-Newton steps, which start from the potential's force constants and move no atom over 0.2 Å. They end once the next is predicted to change the energy by under 0.02 eV, or 0.06 after the last that is allowed, and that change is added. A saddle whose first forces reach 0.15 eV/Å (rms) is also tested by a step off it, if any step is left.", "The remaining notes are on the crystal's structure and ground state.", "Without a U, r²SCAN+rVV10 can turn an insulating oxide or halide with moments into a metal.", "r²SCAN+rVV10 can give a metal moments that are too large, or that the real one lacks, and can choose the wrong order."], "caution": "Some of these results are doubtful; see the notes after them.", "values": {"barrier_in_all_three_directions_eV": 0.59, "hops_calculated_in_DFT": [{"between": "form B and form B", "atoms_move_in_step": false, "atoms_move_by_Å": [2.6, 2.6], "saddle_above_the_lowest_form_eV": 0.59}], "neighbours_of_the_atom_that_moves_farthest": {"at_the_limiting_saddle": "3 Br at 2.41 Å", "nearest_other_atom_there": "Br at 3.19 Å", "nearest_Br_there_had_they_not_moved": "2.13 to 2.23 Å"}, "by_the_learned_potential_alone": {"barrier_in_all_three_directions_without_size_correction_eV": 0.71, "energies_along_the_limiting_hop_without_size_correction_eV": [0.24, 0.34, 0.48, 0.54, 0.58, 0.69, 0.71, 0.48, 0.27], "limiting_hop_bows_by_Å": 0.0}}, "structure": {"cell": {"a": 7.621, "c": 19.126}, "sites": [["Li", "3a", 0, 0, 0], ["Sc", "9e", 0.5, 0, 0], ["Br", "6c", 0, 0, 0.2484], ["Br", "18h", 0.1666, 0.8334, 0.0812]], "relaxed_in": "r²SCAN+rVV10", "starting_structure": "a calculated one from the Alexandria database"}, "ground_state": {"method": "r²SCAN+rVV10", "program": "dft", "energy_above_hull_meV_per_atom": 0, "magnetic_order": "ferromagnetic", "kind_of_order_is_decided_in_this_method": false}, "notes_on_the_results": {"notes": ["The supercell has 48 atoms and repeats every 10.9 Å, with the crystal's lattice held. The interstitial is neutral, since the crystal comes out as a metal. If the real one has a gap, its interstitial may be charged, and have another barrier.", "In PET-OMat the perfect supercell is slightly unstable: relaxed from small random shifts, its atoms end up to 0.11 Å from their sites, and its energy falls by 0.8 meV per atom, or 0.04 eV in all. The hops are those of the distorted supercell, with one of each kind standing for the rest, though sites that should be alike differ by 0.03 eV.", "As the potential relaxes it in this supercell, without DFT, the interstitial can rest in several forms. Form A is at (0.33, 0.67, 0.17), with 6 Br at 2.67 to 2.72 Å and 6 Sc at 3.89 to 3.95 Å. Form B, which is 0.24 eV higher, is at (0.00, 0.00, 0.14), with 4 Br at 2.41 to 2.47 Å and 1 Li at 2.95 Å. Form C, which is 0.27 eV higher, is at (0.29, 0.15, 0.16), with 6 Br at 2.58 to 2.82 Å and 2 Li at 3.76 to 4.13 Å. Form D, which is 0.27 eV higher, is at (0.85, 0.15, 0.17), with 6 Br at 2.57 to 2.84 Å and 2 Li at 3.76 to 4.14 Å.", "The path also needs 2 other kinds of hop, with lower saddles, which this calculation left to the potential. As the potential relaxes it, form C has equivalent places 0.5 Å apart, which the search counts as one. No saddle was sought for the step between them, so if the path needs that step, the barrier may be higher.", "The barrier isn't corrected for the strain between the defect and its periodic copies, which is often worth 0.1 eV. The potential's correction, from a cell of 288 atoms (20.2 Å), wasn't applied, since not every form and saddle could be followed into that cell.", "The supercell's net moment is 9.0 μB with the interstitial at rest, and 9.0 at the saddle. Each was started from one pattern of spins, and other states of the spins or orbitals, which weren't searched, could shift the barrier.", "On the potential's interstitial and saddle, r²SCAN+rVV10 found forces of 0.12 eV/Å (rms). Relaxing them in r²SCAN+rVV10 moved atoms by up to 0.22 Å. That took 2 steps for the interstitial and 7 steps for the saddle.", "Of 12 candidate hops, the potential has a finished band for 10. With no correction for the cell's size, it has the limiting hop's top at 0.71 eV. The lowest hops that this calculation left to the potential are one from form B to form D, of 1.99 Å, with its top at 0.39 eV; one from form B to form C, of 2.01 Å, at 0.39 eV; one from form A to form C, of 3.82 Å, at 0.49 eV. Those with no finished band include one from form A to form D, of 3.82 Å, whose roughly relaxed middle lies at 0.73 eV.", "The easiest path, which crosses the crystal along [110], takes 0.38 eV with a size correction, by a calculation that rests partly on structures which only the potential relaxed.", "To the potential this lattice is squeezed, with a mean pressure of 1.4 GPa, which can shift its own values. PET-OMat takes no spins as input, and learned mostly from parallel ones.", "In the supercell the potential has 0.39 eV for the saddle that limits its own easiest path, and on the same structures, with no atom moved, a second potential, MACE-MPA-0, has 0.30 eV.", "The remaining notes are on the crystal's structure and ground state.", "The crystal's relaxation began in space group C2/m with 12 atoms in the primitive cell, and ended within 0.03 Å of the higher symmetry of space group R-3m.", "The magnetic order is undecided, since the lowest states are too close to rank with confidence."]}, "run_times": {"this_property": ["The learned potential PET-OMat, relaxations and nudged elastic bands for an interstitial's hops, then single points of the smaller cell in MACE-MPA-0 (49 atoms, at least 10 paths, minima and saddles relaxed again with 289 atoms): 11 min on 16 vCPUs (Intel Xeon).", "The learned potential PET-OMat, finite-difference Hessian to precondition DFT's steps, 2 runs (49 atoms): 17 to 30 s each on 4 vCPUs.", "r²SCAN+rVV10 single point, 11 runs (49 atoms, 45 k-points, spin-polarised): 46 s to 2.7 min each on 16 vCPUs, summing to 17 min.", "Together these used 7.4 vCPU-hours."]}}